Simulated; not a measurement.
{"formula": "TaSbO4", "space_group": "Pnna", "property": "core-level binding energy in X-ray photoemission", "of": {"line": "Sb 3d5/2"}, "method": {"name": "HSE06 without the valence electrons' spin–orbit coupling, with a core electron taken out of one atom in a supercell of 96 atoms, and the valence electrons relaxed (ΔSCF)", "program": "dft", "known_error": "In our tests without moments, this calculation in HSE06 put 15 measured lines of elements past Ti too low by 0.4 to 2.8 eV, so only differences between one element's crystals should be set against measurements."}, "notes": ["The hole leaves the supercell charged. The DFT code adds 0.35 eV for its periodic images, with the electrons' permittivity of 5.1 to 5.6 that it gives in r²SCAN.", "Counted from the valence band's top, an energy tells as much of that top as of the atom's charge, and a spectrum that is counted from the Fermi level would lie higher.", "The energies are the calculation's own, with no measured line to set their scale. In the supercell, the DFT code's search for a lower state of the electrons was off. Satellites, vibrations and surfaces are left out.", "The remaining notes are on the crystal's structure and ground state.", "In a wide-gap oxide of Ti, V, Nb, Ta, Mo or W, the gap in r²SCAN is typically 0 to 15% below the measured edge of absorption, by our tests."], "structure": {"cell": {"a": 5.56, "b": 11.887, "c": 4.97}, "sites": [["Ta", "4d", 0.1236, 0.25, 0.25], ["Sb", "4c", 0.25, 0, 0.6958], ["O", "8e", 0.0808, 0.0948, 0.4165], ["O", "8e", 0.1513, 0.6991, 0.5075]], "relaxed_in": "r²SCAN", "starting_structure": "a calculated one from the Materials Project"}, "values": {"binding_energy_from_the_valence_band_top_eV": 525.6, "counted_from": "the valence band's top"}, "ground_state": {"method": "r²SCAN", "program": "dft", "energy_above_hull_meV_per_atom": 0, "magnetic_order": "none"}, "notes_on_the_results": {"notes": ["The same calculation in plain r²SCAN gives 528.54 eV. Part of that difference is the core's own, and alike in all of the element's crystals."]}, "run_times": {"this_property": ["HSE06 single point (24 atoms, 16 k-points): 19 s on 16 vCPUs (AMD EPYC).", "r²SCAN DFPT permittivity and Born charges with their ground state (24 atoms, 24 k-points, further k-points of its own for the field's response): 19 s on 16 vCPUs (AMD EPYC).", "pydefect, image-charge correction: 1 s on 4 vCPUs (Intel Xeon).", "HSE06 ΔSCF core-level binding energy from a ground state and a spin-polarised core-hole run (96 atoms, 4 k-points): 32 min on 32 vCPUs (AMD EPYC).", "r²SCAN single point (24 atoms, 16 k-points): 8 s on 4 vCPUs (AMD EPYC).", "r²SCAN ΔSCF core-level binding energy from a ground state and a spin-polarised core-hole run (96 atoms, 4 k-points): 2.6 min on 16 vCPUs (Intel Xeon).", "Together these used 18 vCPU-hours."]}}